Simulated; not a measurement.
{"formula": "C14H8Cl2O2", "space_group": "P2/c", "property": "effective masses", "method": {"name": "r²SCAN+rVV10 without spin–orbit coupling or phonons, as the bare bands' conductivity masses, averaged over each edge's carriers at 300 K", "program": "The DFT code and BoltzTraP2 26.3.1"}, "notes": ["A carrier's mass is the harmonic mean over directions.", "The distance to the next band is the least at one k-point, among the states within 0.1 eV of the edge.", "A density-of-states mass gives the effective density of states at 300 K, and can lie under the conductivity mass where a band isn't parabolic.", "Values are capped at 50 mₑ. A heavier mass is only rough, and the interpolation's noise can make it far too light.", "Coordinates of k are in the reciprocal axes of the conventional cell.", "The remaining notes are on the crystal's structure and ground state.", "In a crystal of molecules, the gap in r²SCAN+rVV10 was typically 35 to 45% narrower than by G₀W₀ in our tests."], "structure": {"cell": {"a": 5.894, "b": 3.744, "c": 25.95, "beta": 101.97}, "sites": [["C", "4g", 0.0141, 0.1114, 0.4164], ["C", "4g", 0.0233, 0.0536, 0.1778], ["C", "4g", 0.0745, 0.0769, 0.7781], ["C", "4g", 0.1038, -0.0046, 0.8737], ["C", "4g", 0.2052, 0.2676, 0.0929], ["C", "4g", 0.2405, 0.2191, 0.1858], ["C", "4g", 0.333, 0.3255, 0.1434], ["H", "4g", 0.1103, 0.0725, 0.4563], ["H", "4g", 0.2728, 0.1214, 0.8799], ["H", "4g", 0.3377, 0.2674, 0.2253], ["H", "4g", 0.5006, 0.455, 0.15], ["O", "4g", 0.2621, 0.2282, 0.784], ["Cl", "4g", 0.3217, 0.3991, 0.0397]], "relaxed_in": "r²SCAN+rVV10", "starting_structure": "a measured one from the Crystallography Open Database"}, "values": {"electron_mass_mₑ": 7.0, "electron_masses_by_direction_mₑ": {"at 2° from a": 3.3, "along b": 9.1, "at 2° from the normal to the ab plane": "over 50"}, "electron_density_of_states_mass_mₑ": 6.7, "effective_density_of_conduction_states_at_300_K_per_cm3": 4.4e+20, "conduction_bottom_at": "zone-boundary point k = (0.5, 0, 0)", "distance_to_the_next_conduction_band_eV": 0.0, "hole_mass_mₑ": 17, "hole_masses_by_direction_mₑ": {"along b": 9.8, "along a": 14, "normal to the ab plane": "over 50"}, "hole_density_of_states_mass_mₑ": 9.7, "effective_density_of_valence_states_at_300_K_per_cm3": 7.6e+20, "valence_top_at": "zone-boundary point k = (0.5, 0, 0)", "distance_to_the_next_valence_band_eV": 0.0}, "ground_state": {"method": "r²SCAN+rVV10", "program": "dft", "energy_above_hull_meV_per_atom": 269, "magnetic_order": "none"}, "notes_on_the_results": {"notes": ["Electrons, whose edge lies at the zone-boundary point k = (0.5, 0, 0): 3.28 mₑ at 2° from a, 9.12 along b and 74 at 2° from the normal to the ab plane, with a harmonic mean of 7.01. Their density-of-states mass, with all bands and valleys, is 6.72 mₑ. At the edge's own wavevector, the next band lies 0.01 eV higher. Among the states within 0.1 eV of the edge, that vertical distance falls to zero.", "Holes, whose edge lies at the zone-boundary point k = (0.5, 0, 0): 9.83 mₑ along b, 13.6 along a and 620 normal to the ab plane, with a harmonic mean of 16.9. Their density-of-states mass, with all bands and valleys, is 9.74 mₑ. Two bands meet at the edge, to within 5 meV.", "The remaining notes are on the crystal's structure and ground state.", "Its volume ends 5% smaller than in the measured structure from which it began. The calculation leaves out thermal and zero-point expansion."], "on_the_method": {"known_error": "We have no test on crystals of molecules or on bands as narrow as its electrons' and holes', whose masses depend strongly on the functional, and whose real carriers often hop as small polarons."}}, "run_times": {"this_property": ["r²SCAN+rVV10 single point with band energies, 6 runs (52 atoms, 20 k-points): from 9 s (bands at 1 k-point) to 46 s (bands at 320 k-points) on 16 vCPUs (AMD EPYC), summing to 2.4 min.", "BoltzTraP2, band interpolation and Boltzmann transport (52 atoms, 4 bands, 150 irreducible k-points): 2 s on 4 vCPUs (Intel Xeon).", "Together these used 38 vCPU-minutes."]}}